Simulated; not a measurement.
{"series": "The Σ3 (11-1)/(-1-15)[1-10] asymmetric tilt boundary in fcc crystals", "what_changes": "the crystal", "about": "These values are gathered from the members' own records, and the series may have further members that aren't given here. A pair of members is compared in the methods that have both. The methods disagree on it if two put it in opposite orders, each by more than any stated margin, and it's otherwise too close to tell if one is within that margin. Signs are counted likewise. A percentage is null where the mean size is within the margin. Agreement between methods doesn't show that they're right.", "quantities": [{"quantity": "the boundary's energy, in J/m²", "methods_and_checks": [{"for": ["Ag", "Al", "Au", "Cu", "Ir", "Rh"], "about": "DFT at 0 K in the DFT code, on the lowest form that a search with potentials found, but for any that was set aside. r²SCAN relaxed it, and PBEsol and RPBE are single points, scaled to their own bulk volumes. The parted faces keep the boundary's repeat, with no larger reconstruction, and may keep part of the boundary. This sort missed its lab check, of clean boundaries in metals. The median of three of our higher-energy boundaries stood for a polycrystal. The energies were measured hot, and ours are at 0 K. Works of separation are unchecked."}, {"for": ["Ni", "Pd", "Pt"], "about": "DFT at 0 K in the DFT code, on the lowest form that a search with potentials found, but for any that was set aside. The parted faces keep the boundary's repeat, with no larger reconstruction, and may keep part of the boundary. This sort missed its lab check, of clean boundaries in metals. The median of three of our higher-energy boundaries stood for a polycrystal. The energies were measured hot, and ours are at 0 K. Works of separation are unchecked."}], "members": [{"member": "Ag", "note": "Few or none of the search's random starts led straight to this form, so a lower one may well exist. A lower candidate was set aside, since its grains had distorted to their middles or its relaxation hadn't ended. The grains are distorted even in their middles (an atom's neighbours lie up to 0.25 Å from their places), so the two boundaries interact. 72% of the cell's atoms fit neither grain, so this is a wide layer, perhaps of another phase, whose energy needn't be a sharp boundary's and may depend on the cell.", "r²SCAN": 0.434, "PBEsol": 0.522, "RPBE": 0.345}, {"member": "Al", "note": "With all its atoms free, the cleaved cell's thin grains or its second boundary changed, and r²SCAN's work of separation was 1.54 J/m². So the half of it around that boundary was held, which can leave the work a few per cent high.", "r²SCAN": 0.521, "PBEsol": 0.422, "RPBE": 0.377}, {"member": "Au", "note": "A lower candidate was set aside, since its grains had distorted to their middles or its relaxation hadn't ended.", "r²SCAN": 0.299, "PBEsol": 0.415, "RPBE": 0.244}, {"member": "Cu", "note": "A lower candidate was set aside, since its grains had distorted to their middles or its relaxation hadn't ended.", "r²SCAN": 0.716, "PBEsol": 0.74, "RPBE": 0.582}, {"member": "Ir", "r²SCAN": 1.529, "PBEsol": 1.654, "RPBE": 1.395}, {"member": "Ni"}, {"member": "Pd"}, {"member": "Pt"}, {"member": "Rh", "r²SCAN": 1.271, "PBEsol": 1.4, "RPBE": 1.141}]}, {"quantity": "the work of separation, in J/m²", "methods_and_checks": [{"for": ["Ag", "Al", "Au", "Cu", "Ir", "Rh"], "about": "DFT at 0 K in the DFT code, on the lowest form that a search with potentials found, but for any that was set aside. r²SCAN relaxed it, and PBEsol and RPBE are single points, scaled to their own bulk volumes. The parted faces keep the boundary's repeat, with no larger reconstruction, and may keep part of the boundary. This sort missed its lab check, of clean boundaries in metals. The median of three of our higher-energy boundaries stood for a polycrystal. The energies were measured hot, and ours are at 0 K. Works of separation are unchecked."}, {"for": ["Ni", "Pd", "Pt"], "about": "DFT at 0 K in the DFT code, on the lowest form that a search with potentials found, but for any that was set aside. The parted faces keep the boundary's repeat, with no larger reconstruction, and may keep part of the boundary. This sort missed its lab check, of clean boundaries in metals. The median of three of our higher-energy boundaries stood for a polycrystal. The energies were measured hot, and ours are at 0 K. Works of separation are unchecked."}], "members": [{"member": "Ag", "note": "Few or none of the search's random starts led straight to this form, so a lower one may well exist. A lower candidate was set aside, since its grains had distorted to their middles or its relaxation hadn't ended. The grains are distorted even in their middles (an atom's neighbours lie up to 0.25 Å from their places), so the two boundaries interact. 72% of the cell's atoms fit neither grain, so this is a wide layer, perhaps of another phase, whose energy needn't be a sharp boundary's and may depend on the cell.", "r²SCAN": 1.57, "PBEsol": 1.71, "RPBE": 0.88}, {"member": "Al", "note": "With all its atoms free, the cleaved cell's thin grains or its second boundary changed, and r²SCAN's work of separation was 1.54 J/m². So the half of it around that boundary was held, which can leave the work a few per cent high.", "r²SCAN": 1.54, "PBEsol": 1.69, "RPBE": 1.26}, {"member": "Au", "note": "A lower candidate was set aside, since its grains had distorted to their middles or its relaxation hadn't ended.", "r²SCAN": 1.63, "PBEsol": 1.79, "RPBE": 0.94}, {"member": "Cu", "note": "A lower candidate was set aside, since its grains had distorted to their middles or its relaxation hadn't ended.", "r²SCAN": 2.72, "PBEsol": 2.86, "RPBE": 1.9}, {"member": "Ir", "r²SCAN": 4.19, "PBEsol": 4.41, "RPBE": 3.37}, {"member": "Ni"}, {"member": "Pd"}, {"member": "Pt"}, {"member": "Rh", "r²SCAN": 3.72, "PBEsol": 4.0, "RPBE": 2.9}]}, {"quantity": "the excess volume, in Å³/Å²", "methods_and_checks": [{"for": ["Ag", "Al", "Au", "Cu", "Ir", "Rh"], "about": "DFT at 0 K in the DFT code, on the lowest form that a search with potentials found, but for any that was set aside. r²SCAN relaxed it, and PBEsol and RPBE are single points, scaled to their own bulk volumes. The parted faces keep the boundary's repeat, with no larger reconstruction, and may keep part of the boundary. This sort missed its lab check, of clean boundaries in metals. The median of three of our higher-energy boundaries stood for a polycrystal. The energies were measured hot, and ours are at 0 K. Works of separation are unchecked."}, {"for": ["Ni", "Pd", "Pt"], "about": "DFT at 0 K in the DFT code, on the lowest form that a search with potentials found, but for any that was set aside. The parted faces keep the boundary's repeat, with no larger reconstruction, and may keep part of the boundary. This sort missed its lab check, of clean boundaries in metals. The median of three of our higher-energy boundaries stood for a polycrystal. The energies were measured hot, and ours are at 0 K. Works of separation are unchecked."}], "members": [{"member": "Ag", "note": "Few or none of the search's random starts led straight to this form, so a lower one may well exist. A lower candidate was set aside, since its grains had distorted to their middles or its relaxation hadn't ended. The grains are distorted even in their middles (an atom's neighbours lie up to 0.25 Å from their places), so the two boundaries interact. 72% of the cell's atoms fit neither grain, so this is a wide layer, perhaps of another phase, whose energy needn't be a sharp boundary's and may depend on the cell.", "r²SCAN": 0.14}, {"member": "Al", "note": "With all its atoms free, the cleaved cell's thin grains or its second boundary changed, and r²SCAN's work of separation was 1.54 J/m². So the half of it around that boundary was held, which can leave the work a few per cent high.", "r²SCAN": 0.32}, {"member": "Au", "note": "A lower candidate was set aside, since its grains had distorted to their middles or its relaxation hadn't ended.", "r²SCAN": 0.28}, {"member": "Cu", "note": "A lower candidate was set aside, since its grains had distorted to their middles or its relaxation hadn't ended.", "r²SCAN": 0.21}, {"member": "Ir", "r²SCAN": 0.29}, {"member": "Ni"}, {"member": "Pd"}, {"member": "Pt"}, {"member": "Rh", "r²SCAN": 0.23}]}]}